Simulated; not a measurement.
{"material": "amorphous SiO₂/largely crystalline HfO₂ with an oxide layer of 75% Ce and 25% Tc", "family": "dipole layers between amorphous silica and largely crystalline hafnia", "design": {"dopant": "Ce", "codopant": "Tc", "share": 25}, "added_cations_1e14_per_cm2": {"Ce": 5.44, "Tc": 1.81}, "method": "Learned potentials made this structure. NEP89 quenched the two films, and PET-MAD relaxed them, and then, with every mass set to 25 u, melted the middle of the stack at 5000 K, held it at 3200 K for 4.5 ps, cooled it to 1400 K in 9 ps and then to 100 K, and relaxed it. r²SCAN at 500 eV (PAW, Γ point, dipole correction) then relaxed it for up to 12 steps, towards 0.12 eV/Å. Atoms tagged 0 stayed where the potentials put them, and those tagged 2 moved as one body. The undoped stacks' and crystalline oxides' values were calculated beforehand in the DFT code, with the same PAW files. A threshold shift is the vacuum step of a blank, which is the same stack with a layer of HfO₂, less this stack's. In trials with Tc alone, no chain of bonds joined the silica to the hafnia in 8 of 11 cells. The shift of such a cell is that of two separate faces with the oxide between them, and not of a bonded gate stack.", "check_against_measurements": "This method missed its check: for six elements, differences between mean shifts were 0.32 V off, where 0.25 was allowed and predicting no change gives 0.44. That supports a large change's direction, and not its size. The other quantities are unchecked. No measured shift was compared for Ce. No measured shift was compared for Tc.", "limits": "There is no silicon channel, gate metal or fixed charge, and the layer was put at the interface by hand. The potentials have no explicit long-range electrostatics. PET-MAD's energies favour large dipoles more than r²SCAN's do, so it probably exaggerates differences between layers. The slab's free faces can set its gap. The melt's height is fixed by an assumed volume for each oxide, which the added thickness mostly repeats.", "note": "This is one small glass. Its step scatters from glass to glass by 0.6 to 1.2 V, depending on the layer, so only the mean of many is a prediction. A state's shares are as the DFT code divides it among the atoms, and another division would give other shares.", "zero_of_the_shifts": "The blank only adds HfO₂ to HfO₂, which should shift nothing, yet its vacuum step lies 0.26 ± 0.05 V from that of the stack with no layer, for an unknown cause. So the zero of these shifts is unsure by about that much, and those from the blank were mostly more negative than the measured ones.", "threshold_shift_of_all_cells_V": {"mean": -0.52, "standard_error": 0.061, "cells": 114, "mean_from_the_stack_with_no_layer": -0.253}, "r2SCAN": {"vacuum_step_hafnia_less_silica_eV": -0.751, "slab_gap_eV": 0.955, "highest_filled_state_shares": {"O": 0.92, "Si": 0.0, "Hf": 0.06, "Ce": 0.01, "Tc": 0.0}, "lowest_empty_state_shares": {"O": 0.37, "Si": 0.0, "Hf": 0.01, "Ce": 0.21, "Tc": 0.41}, "threshold_shift_V": -0.774, "largest_force_left_eV_per_angstrom": 0.103, "dopants": {"Ce": {"effective_coordination_number": 4.57, "oxygen_bond_angstrom": 2.186, "share_of_its_oxygens_on_Si": 0.44, "share_of_its_oxygens_on_Hf": 0.3}, "Tc": {"effective_coordination_number": 4.28, "oxygen_bond_angstrom": 1.745, "share_of_its_oxygens_on_Si": 0.11, "share_of_its_oxygens_on_Hf": 0.44}}, "Si_O_Si_bridges": 43, "oxygens_on_one_Si": 12, "O_O_bonds": 0}, "structure_from_the_learned_potentials": {"cell_angstrom": [10.5, 10.5, 30.0], "elements": "O Si Si O O O Si O O O O Si O Si Si O Si Si O O O Si Si O O O O O O O O O Si O O O Si Si O O O Si O O O O Si O Si O Si O O O O Si O O Si Si O O Si Si O O Si O Si O O O Hf O O Hf O O Hf O O O Hf Hf Hf O O Hf O O Hf O O Hf O O O Hf O O O O O O Hf Hf O O O O O O O O O O O Hf Hf O O O O O O Hf Hf O O Hf O O Hf Hf Hf O O O O Hf O Hf Hf Hf Ce O Ce O Tc O O O Ce O O O Tc O O O O O O O O O O Ce O Ce Ce", "tags": "110111100111101011111011101101111001010000000011000001100111110010010000122122112221122122111222111111122111211212221221112122122211222221111221111111111111111111111111111", "positions_angstrom": [[8.565, 2.961, 11.841], [1.658, 9.823, 9.015], [0.545, 3.571, 8.766], [5.943, 9.723, 14.767], [10.068, 4.368, 9.895], [8.481, 1.663, 9.623], [8.064, 9.764, 12.324], [4.433, 6.752, 5.179], [5.133, 9.379, 5.675], [0.533, 0.358, 9.617], [4.829, 5.373, 9.394], [9.898, 5.881, 10.448], [10.1, 6.838, 14.432], [8.955, 9.348, 6.816], [5.226, 0.367, 11.624], [5.259, 4.156, 5.235], [1.835, 7.53, 10.905], [9.827, 7.32, 12.914], [0.581, 8.063, 12.161], [4.261, 2.205, 9.308], [9.578, 5.931, 12.033], [8.358, 6.497, 8.069], [4.688, 8.972, 14.115], [8.079, 0.272, 13.643], [0.712, 9.072, 14.834], [4.256, 7.725, 7.616], [8.824, 6.657, 9.572], [0.797, 6.572, 10.137], [6.817, 6.023, 7.993], [4.001, 1.472, 12.041], [8.551, 8.311, 12.846], [6.512, 9.753, 11.878], [4.321, 0.646, 8.916], [9.848, 2.943, 7.792], [9.446, 10.3, 8.03], [4.115, 5.805, 18.988], [4.066, 5.213, 5.613], [7.038, 0.406, 14.919], [5.896, 3.523, 7.645], [5.955, 1.586, 5.72], [10.474, 4.151, 5.502], [6.244, 3.152, 6.099], [1.408, 8.662, 7.853], [2.59, 8.597, 5.612], [10.284, 9.016, 5.89], [8.441, 7.936, 7.389], [7.542, 2.562, 10.653], [6.266, 1.856, 14.969], [6.064, 0.06, 6.333], [7.864, 3.404, 5.913], [1.165, 8.214, 6.319], [2.559, 4.74, 5.165], [1.379, 4.453, 7.669], [8.94, 10.06, 10.96], [9.106, 0.742, 19.019], [1.242, 4.994, 6.117], [0.971, 6.608, 6.148], [3.072, 6.902, 9.688], [0.613, 7.59, 15.519], [9.4, 0.322, 9.583], [4.728, 10.225, 10.191], [6.286, 1.7, 11.23], [9.262, 3.897, 6.577], [3.867, 6.323, 8.406], [2.857, 0.191, 8.388], [5.434, 0.229, 7.833], [4.122, 8.143, 6.018], [2.06, 9.075, 10.404], [6.134, 4.733, 8.707], [9.126, 5.378, 7.219], [7.634, 10.082, 6.176], [3.843, 5.244, 7.212], [7.447, 1.319, 18.055], [5.622, 7.622, 23.018], [5.62, 10.345, 22.824], [4.143, 2.406, 19.13], [9.121, 7.622, 23.016], [7.373, 5.136, 24.779], [5.735, 6.214, 20.293], [4.628, 3.549, 14.025], [9.124, 10.345, 22.825], [0.37, 2.695, 24.829], [9.121, 3.843, 24.406], [9.097, 10.228, 20.735], [9.31, 5.106, 20.78], [3.87, 5.136, 24.779], [9.119, 2.371, 23.016], [3.269, 7.766, 19.475], [3.87, 7.944, 24.831], [7.371, 2.694, 24.835], [10.477, 7.438, 19.021], [0.306, 0.88, 21.107], [0.227, 6.494, 21.125], [9.122, 9.092, 24.408], [0.372, 7.944, 24.831], [0.372, 10.386, 24.782], [9.363, 5.702, 18.793], [2.529, 4.86, 20.402], [3.624, 9.204, 20.872], [10.366, 2.773, 14.459], [7.649, 0.283, 16.402], [5.557, 8.143, 19.909], [1.731, 6.312, 19.034], [0.37, 5.136, 24.779], [2.122, 3.842, 24.406], [2.973, 5.795, 17.283], [5.558, 0.614, 18.928], [7.306, 0.487, 21.115], [7.371, 10.385, 24.782], [9.051, 8.519, 19.902], [8.603, 3.468, 19.838], [9.123, 5.096, 22.822], [6.284, 2.987, 18.461], [2.122, 10.345, 22.825], [5.622, 5.096, 22.823], [5.622, 2.371, 23.019], [4.112, 3.673, 20.603], [5.622, 3.842, 24.406], [7.371, 6.507, 23.306], [2.574, 3.852, 18.5], [8.815, 2.735, 17.395], [7.542, 6.15, 21.209], [2.122, 2.37, 23.017], [0.075, 7.651, 17.039], [3.871, 2.695, 24.832], [3.871, 1.256, 23.307], [7.784, 4.374, 18.101], [7.372, 7.944, 24.833], [2.12, 5.096, 22.823], [2.121, 9.092, 24.407], [0.794, 1.646, 16.84], [4.012, 1.108, 21.076], [0.37, 6.506, 23.305], [5.622, 9.092, 24.408], [0.37, 1.256, 23.306], [2.121, 7.622, 23.015], [3.871, 10.386, 24.783], [4.321, 5.073, 15.953], [6.609, 5.801, 18.633], [2.169, 0.049, 20.653], [4.485, 5.19, 12.069], [7.37, 1.256, 23.308], [3.871, 6.507, 23.305], [5.458, 10.094, 20.653], [0.125, 2.481, 19.025], [1.964, 6.613, 15.497], [0.201, 2.902, 11.998], [3.399, 7.728, 17.544], [1.249, 2.485, 15.431], [6.96, 3.923, 9.889], [1.441, 8.919, 19.625], [4.316, 2.545, 16.747], [3.366, 5.622, 13.8], [3.279, 9.244, 14.818], [2.311, 1.355, 19.157], [3.712, 6.454, 21.199], [5.323, 3.385, 15.603], [0.738, 0.963, 12.454], [6.726, 6.998, 10.887], [2.362, 1.51, 14.59], [4.962, 7.401, 13.778], [0.647, 3.882, 20.543], [2.837, 7.271, 12.179], [2.057, 3.995, 12.552], [6.778, 4.233, 16.056], [4.32, 9.662, 12.623], [1.911, 4.017, 15.811], [3.731, 3.301, 11.069], [1.5, 2.887, 9.865], [1.897, 9.881, 13.279], [5.056, 7.452, 11.35]]}, "structure_after_r2SCAN": {"cell_angstrom": [10.5, 10.5, 30.0], "elements": "O Si Si O O O Si O O O O Si O Si Si O Si Si O O O Si Si O O O O O O O O O Si O O O Si Si O O O Si O O O O Si O Si O Si O O O O Si O O Si Si O O Si Si O O Si O Si O O O Hf O O Hf O O Hf O O O Hf Hf Hf O O Hf O O Hf O O Hf O O O Hf O O O O O O Hf Hf O O O O O O O O O O O Hf Hf O O O O O O Hf Hf O O Hf O O Hf Hf Hf O O O O Hf O Hf Hf Hf Ce O Ce O Tc O O O Ce O O O Tc O O O O O O O O O O Ce O Ce Ce", "tags": "110111100111101011111011101101111001010000000011000001100111110010010000122122112221122122111222111111122111211212221221112122122211222221111221111111111111111111111111111", "positions_angstrom": [[8.561, 3.011, 11.874], [1.695, 9.81, 8.996], [0.545, 3.571, 8.766], [6.17, 9.652, 14.692], [10.021, 4.328, 9.875], [8.584, 1.672, 9.708], [8.202, 9.707, 12.254], [4.433, 6.752, 5.179], [5.133, 9.379, 5.675], [0.606, 0.397, 9.546], [4.827, 5.365, 9.381], [9.945, 5.842, 10.436], [10.284, 6.796, 14.368], [8.955, 9.348, 6.816], [5.333, 0.329, 11.59], [5.259, 4.156, 5.235], [1.886, 7.492, 10.892], [9.908, 7.276, 12.868], [0.61, 8.033, 12.066], [4.264, 2.177, 9.326], [9.605, 5.885, 12.016], [8.358, 6.497, 8.069], [4.856, 8.941, 14.097], [8.285, 0.231, 13.549], [0.925, 9.033, 14.652], [4.256, 7.725, 7.616], [8.966, 6.697, 9.523], [0.928, 6.38, 10.207], [6.817, 6.023, 7.993], [4.069, 1.366, 12.049], [8.618, 8.251, 12.826], [6.669, 9.771, 11.771], [4.341, 0.626, 8.922], [9.848, 2.943, 7.792], [9.446, 10.3, 8.03], [4.496, 5.755, 18.794], [4.066, 5.213, 5.613], [7.254, 0.348, 14.825], [5.896, 3.523, 7.645], [5.955, 1.586, 5.72], [10.474, 4.151, 5.502], [6.244, 3.152, 6.099], [1.408, 8.662, 7.853], [2.59, 8.597, 5.612], [10.284, 9.016, 5.89], [8.441, 7.936, 7.389], [7.578, 2.587, 10.664], [6.475, 1.803, 14.777], [6.064, 0.06, 6.333], [7.864, 3.404, 5.913], [1.165, 8.214, 6.319], [2.559, 4.74, 5.165], [1.379, 4.453, 7.669], [9.093, 9.983, 10.908], [9.521, 0.72, 18.83], [1.242, 4.994, 6.117], [0.971, 6.608, 6.148], [3.11, 6.937, 9.684], [0.844, 7.578, 15.384], [9.48, 0.324, 9.566], [4.779, 10.189, 10.175], [6.316, 1.709, 11.199], [9.262, 3.897, 6.577], [3.867, 6.323, 8.406], [2.903, 0.152, 8.37], [5.434, 0.229, 7.833], [4.122, 8.143, 6.018], [2.069, 9.057, 10.39], [6.134, 4.733, 8.707], [9.126, 5.378, 7.219], [7.634, 10.082, 6.176], [3.843, 5.244, 7.212], [7.798, 1.317, 17.978], [6.01, 7.594, 22.811], [6.009, 10.317, 22.618], [4.498, 2.378, 18.992], [9.51, 7.593, 22.81], [7.762, 5.107, 24.573], [6.111, 6.185, 20.095], [4.834, 3.505, 13.844], [9.512, 10.316, 22.618], [0.759, 2.666, 24.623], [9.51, 3.814, 24.2], [9.491, 10.202, 20.54], [9.658, 5.064, 20.583], [4.259, 5.108, 24.573], [9.508, 2.343, 22.81], [3.66, 7.745, 19.259], [4.259, 7.916, 24.625], [7.76, 2.666, 24.628], [10.841, 7.415, 18.877], [0.693, 0.864, 20.906], [0.604, 6.452, 20.917], [9.511, 9.063, 24.201], [0.761, 7.915, 24.624], [0.761, 10.358, 24.575], [9.749, 5.648, 18.595], [2.874, 4.854, 20.261], [4.003, 9.184, 20.66], [10.542, 2.778, 14.39], [7.874, 0.303, 16.299], [5.935, 8.118, 19.711], [2.106, 6.294, 18.862], [0.759, 5.108, 24.573], [2.511, 3.813, 24.199], [3.303, 5.721, 17.144], [5.899, 0.596, 18.745], [7.695, 0.464, 20.861], [7.76, 10.356, 24.575], [9.408, 8.483, 19.739], [8.948, 3.431, 19.655], [9.512, 5.067, 22.615], [6.642, 2.988, 18.346], [2.511, 10.316, 22.618], [6.011, 5.068, 22.617], [6.011, 2.342, 22.812], [4.435, 3.653, 20.454], [6.011, 3.814, 24.2], [7.76, 6.478, 23.099], [2.912, 3.838, 18.341], [9.161, 2.713, 17.225], [7.918, 6.12, 21.004], [2.511, 2.342, 22.81], [0.354, 7.685, 16.906], [4.26, 2.666, 24.626], [4.26, 1.227, 23.101], [8.129, 4.36, 17.894], [7.761, 7.915, 24.627], [2.509, 5.067, 22.616], [2.51, 9.063, 24.2], [1.128, 1.641, 16.7], [4.392, 1.082, 20.87], [0.759, 6.478, 23.098], [6.011, 9.064, 24.201], [0.759, 1.227, 23.1], [2.51, 7.594, 22.808], [4.26, 10.357, 24.576], [4.627, 5.012, 15.78], [6.997, 5.81, 18.431], [2.539, 0.013, 20.454], [4.524, 5.19, 11.967], [7.759, 1.228, 23.101], [4.26, 6.478, 23.099], [5.836, 10.06, 20.461], [0.496, 2.463, 18.864], [2.197, 6.612, 15.365], [0.207, 2.893, 11.961], [3.77, 7.654, 17.325], [1.487, 2.511, 15.283], [6.986, 3.919, 9.87], [1.802, 8.897, 19.435], [4.656, 2.519, 16.606], [3.486, 5.628, 13.706], [3.468, 9.342, 14.772], [2.668, 1.334, 18.973], [4.082, 6.448, 20.99], [5.583, 3.342, 15.395], [0.869, 1.008, 12.349], [6.806, 6.929, 10.799], [2.577, 1.552, 14.404], [5.059, 7.364, 13.75], [0.999, 3.848, 20.386], [2.885, 7.3, 12.185], [2.144, 3.96, 12.514], [7.056, 4.156, 15.863], [4.517, 9.588, 12.582], [2.168, 4.043, 15.678], [3.761, 3.239, 11.113], [1.51, 2.914, 9.868], [2.108, 9.894, 13.143], [5.166, 7.462, 11.271]]}, "run_times": ["melt and quench of 2 cells with the learned potential PET-MAD, 64 runs (171 atoms): 2,659 to 7,281 s each on 4 vCPUs (AMD EPYC, Intel Xeon).", "r²SCAN relaxation, 127 runs (171 atoms): 703 to 15,956 s each on 16 vCPUs (AMD EPYC, Intel Xeon).", "HSE06 single point, 4 runs (171 atoms): 905 to 3,491 s each on 16 vCPUs (AMD EPYC, Intel Xeon).", "r²SCAN relaxation, with no result as it passed its time limit: 21,604 s on 16 vCPUs (AMD EPYC)."]}